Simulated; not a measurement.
{"formula": "ScZrIn", "space_group": "P6_3/mmc", "property": "magnetic ground state among collinear orders", "method": {"name": "r²SCAN", "program": "dft", "known_error": "On metals with no moment on V to Ni or in an f shell in our tests, it told rightly whether a magnet has a net moment or is an antiferromagnet in 4 of 7, gave moments to 7 of 18 that have no magnetic order, and made weak magnets' moments several times too large. Its competing phases and elements may have used any of our builds. Put on one zero, their energies agreed within 0.13 meV per atom in nine of ten, but about one magnetic run in fifty ended in another state."}, "notes": ["The moments are spins alone, and a site's is that within a sphere whose radius is about 0.4 of its atom's shortest bond.", "r²SCAN can give a metal moments that are too large, or that the real one lacks, and can choose the wrong order."], "caution": "Some of these results are doubtful; see the notes after them.", "structure": {"cell": {"a": 5.029, "c": 6.224}, "sites": [["Sc", "2c", "1/3", "2/3", 0.25], ["Zr", "2a", 0, 0, 0], ["In", "2d", "1/3", "2/3", 0.75]], "relaxed_in": "r²SCAN", "starting_structure": "a calculated one from the Alexandria database"}, "values": {"magnetic_order": "antiferromagnetic", "kind_of_order_is_decided_in_this_method": true, "net_moment_μB_per_formula_unit": 0.0, "site_moments_μB": {"Zr": [0.73, -0.73]}, "list_of_orders": [{"order": "the ground state's order (spins opposed in all of the Zr–Zr pairs at 3.09 Å and 2/3 at 5.05 Å)", "energy_meV_per_magnetic_atom": -28}, {"order": "parallel spins (0.3 μB on Sc)", "energy_meV_per_magnetic_atom": 0}, {"order": "spins opposed in all of the Zr–Zr pairs at 3.09 Å and none at 5.05 Å", "energy_meV_per_magnetic_atom": 14.1}, {"order": "spins opposed in none of the Zr–Zr pairs at 3.09 Å and 2/3 at 5.05 Å (0.1 μB on Sc)", "energy_meV_per_magnetic_atom": 28}]}, "ground_state": {"method": "r²SCAN", "program": "dft", "energy_above_hull_meV_per_atom": 1}, "notes_on_the_results": {"notes": ["By their coarse meshes of k-points, the list's energies can be several meV off.", "Spins are opposed in all of the Zr–Zr pairs at 3.11 Å. The spins form alternating (102) layers, 2.5 Å apart.", "This is the lowest state found from ten collinear starts. The list's distances and energies, per Zr, are from rougher runs with fewer k-points, on the structure relaxed from parallel spins. With the two compared states relaxed and with the full k-points, this state lies 33 meV per Zr below parallel spins. The list leaves out the state without moments, which lies at +62.", "By our own fit to the orders' energies, the couplings compete. So a non-collinear order, which this search leaves out, is likely to be lower.", "In its magnetic order, a distortion strains the crystal by up to 0.8%, which is averaged out in the structure that is given."]}}